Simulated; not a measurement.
{"formula": "Rb3Au3Sb2", "space_group": "R-3m", "property": "Mössbauer parameters", "of": {"nucleus": "197Au"}, "method": {"name": "r²SCAN+rVV10", "program": "dft", "known_error": "Those of linear gold(I) were 11 to 38% too small, and those of square-planar gold(III) up to 1.9 mm/s off, most of all where the measured one is near zero."}, "notes": ["Spin–orbit coupling is left out, which can move the gradients at and beside Au and Sb. In our tests it moved some heavy elements' by next to nothing, and Bi's in Bi₂Se₃ by over half.", "The line was fitted to shifts from −1.47 to +2.45 mm/s, so one outside that range may be further off.", "The remaining notes are on the crystal's structure and ground state.", "The gap in r²SCAN+rVV10 is typically 20 to 30% too narrow, by our tests."], "structure": {"cell": {"a": 6.406, "c": 21.78}, "sites": [["Rb", "3a", 0, 0, 0], ["Rb", "6c", 0, 0, 0.4198], ["Au", "9d", 0.5, 0, 0.5], ["Sb", "6c", 0, 0, 0.255]], "relaxed_in": "r²SCAN+rVV10", "starting_structure": "a measured one from the Crystallography Open Database"}, "values": {"sites": {"Au": {"isomer_shift_mm_per_s": null, "quadrupole_splitting_mm_per_s": -4.62, "Vzz_1e21_V_per_m2": -43.3, "asymmetry": 0.2, "Vzz_axis": "towards a neighbouring Sb"}}}, "ground_state": {"method": "r²SCAN+rVV10", "program": "dft", "energy_above_hull_meV_per_atom": 0, "magnetic_order": "none"}, "notes_on_the_results": {"notes": ["The parameters are for atoms at rest. Velocities are for the γ ray of 77.3 keV. The splitting has the sign of eQVzz, for the ground level's tabulated quadrupole moment Q of +547 mb (Stone, IAEA, INDC(NDS)-0833, 2021).", "At Au the isomer shift comes out as +2.83 mm/s.", "By Löwdin's projections in the DFT code, Au's d orbitals hold 9.80 electrons, and dxy + dx²−y² − (dxz + dyz)/2 − dz² is +0.13, with z along the axis of Vzz. These counts move charge from anions to cations, so they compare only between sites with like neighbours, and to about 0.03 electron. A positive imbalance makes Vzz more positive, but uneven p orbitals, which aren't counted, often outweigh it.", "The isomer shift is against a source in Pt, from the density at the nucleus by a straight line that is fitted to the measured shifts of 12 sites. It misses those by nearly a fifth of their range, so the shift isn't given as a value."]}, "run_times": {"this_property": ["r²SCAN+rVV10 single point with electric field gradients (8 atoms, 196 k-points): 16 s on 4 vCPUs (Intel Xeon).", "r²SCAN+rVV10 single point (8 atoms, 196 k-points): 18 s on 4 vCPUs (AMD EPYC).", "Together these used 2.3 vCPU-minutes."]}}